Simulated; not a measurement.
{"formula": "LaYSc3", "space_group": "C2/m", "property": "relaxed structure and formation energy", "method": {"name": "r²SCAN", "program": "dft", "known_error": "On alloys and other crystals with few anions or none in our tests, it missed measured formation enthalpies by 0.05 eV per atom and volumes by 1.5% on average. Its competing phases and elements may have used any of our builds. Put on one zero, their energies agreed within 0.13 meV per atom in nine of ten, but about one magnetic run in fifty ended in another state."}, "notes": ["A learned potential took the relaxation's first steps, and DFT finished it. No distortion of lower symmetry was looked for, except any that an order of spins or orbitals brings, so the crystal may be unstable against one.", "The hull is built from a list of measured and predicted phases of these elements, in the same method. Most of those were relaxed by a learned potential and then loosely by DFT, which in a few left the potential's cell as it was.", "In our tests the cohesive energies of 22 transition metals missed by 0.4 eV per atom on average, and a compound carries its elements' errors in proportion.", "The states at the Fermi level are averaged over about 0.1 eV.", "A label such as Sc1 counts that element's sites, in the structure's order.", "The formation energy is relative to double hcp La, hcp Y (ferromagnetic in r²SCAN, unlike the real metal; the moments lower that metal by about 40 meV per Y atom) and hcp Sc (ferromagnetic in r²SCAN, unlike the real metal; the moments lower that metal by about 40 meV per Sc atom).", "Our list of phases has no other structure of this formula, so none was compared."], "caution": "Some of these results are doubtful; see the notes after them.", "values": {"formation_energy_eV_per_atom": 0.103, "energy_above_hull_meV_per_atom": 103, "cohesive_energy_eV_per_atom": 3.92, "band_gap_eV": 0.0, "states_at_fermi_level_per_eV_per_atom": 1.45, "unenhanced_sommerfeld_coefficient_mJ_per_K2_per_mol_of_atoms": 3.42, "density_g_per_cm3": 4.17, "volume_Å3_per_atom": 28.91, "magnetic_order": "ferromagnetic", "kind_of_order_is_decided_in_this_method": false, "net_moment_μB_per_formula_unit": 0.2, "dimensions_of_bonding": 3, "is_polar": false, "nearest_neighbours_Å": {"Sc–Sc": 3.17, "La–Sc": 3.19, "Y–Sc": 3.21}, "neighbours": {"La": "8 Sc at 3.19 to 3.88 Å, 3 Y (2 at 3.73 and 1 at 3.81 Å) and 1 La at 3.99 Å", "Y": "9 Sc at 3.21 to 3.81 Å, 3 La (2 at 3.73 and 1 at 3.81 Å) and 2 Y at 3.75 Å", "Sc1": "7 Sc (3 at 3.19 to 3.21 and 4 at 3.73 to 3.82 Å), 3 La (1 at 3.34, 1 at 3.38 and 1 at 3.88 Å) and 3 Y (2 at 3.42 and 1 at 3.46 Å)", "Sc2": "4 Sc (1 at 3.17, 2 at 3.73 and 1 at 3.77 Å), 3 La (2 at 3.19 and 1 at 3.32 Å) and 4 Y (1 at 3.21, 1 at 3.47 and 2 at 3.48 Å)", "Sc3": "8 Sc at 3.17 to 3.82 Å, 2 Y at 3.40 and 3.81 Å and 2 La at 3.46 Å"}, "lowest_mixture_of_other_formulas": [{"formula": "Sc", "share_of_atoms": 0.6}, {"formula": "La", "share_of_atoms": 0.2}, {"formula": "Y", "share_of_atoms": 0.2}], "energy_above_that_mixture_meV_per_atom": 103}, "structure": {"cell": {"a": 16.145, "b": 5.424, "c": 6.666, "beta": 82.11}, "sites": [["La", "4i", 0.1172, 0, 0.0631], ["Y", "4i", 0.2998, 0, 0.6361], ["Sc", "4i", 0.0909, 0, 0.5693], ["Sc", "4i", 0.315, 0, 0.1508], ["Sc", "4i", 0.4998, 0, 0.2599]], "relaxed_in": "r²SCAN", "before_relaxation": {"source": "a calculated one from the Alexandria database", "space_group": "C2/m", "cell": {"a": 17.25, "b": 4.89, "c": 6.789, "beta": 99.02}, "sites": [["La", "4i", 0.102, 0, 0.0448], ["Y", "4i", 0.299, 0, 0.6475], ["Sc", "4i", 0.0946, 0, 0.5434], ["Sc", "4i", 0.3021, 0, 0.1562], ["Sc", "4i", 0.4972, 0, 0.261]]}}, "notes_on_the_results": {"notes": ["The crystal's relaxation moved far from the starting structure.", "The magnetic order is undecided, since the lowest states are too close to rank with confidence. DFT often gives a metal weak moments that the real one lacks, so this one's may not be real."]}, "run_times": {"relaxation_and_ground_state": ["The learned potential PET-MAD, first guess at the structure, which DFT may not use (10 atoms): 18 s on 4 vCPUs (Intel Xeon).", "r²SCAN single point, 2 runs (10 atoms): 12 s (128 k-points, light settings) and 61 s (36 k-points, spin-polarised) on 4 vCPUs (AMD EPYC).", "r²SCAN single point, 12 runs (10 atoms): from 18 s to 64 s (both of those: 128 k-points, spin-polarised, light settings) on 16 vCPUs, summing to 5.8 min.", "r²SCAN relaxation, 3 runs (10 atoms, spin-polarised): from 36 s (144 k-points, 2 steps) to 3.0 min (162 k-points, 16 steps) on 16 vCPUs (AMD EPYC), summing to 6.1 min.", "r²SCAN single point with band energies (10 atoms, 324 k-points, bands at 216 k-points, spin-polarised): 94 s on 16 vCPUs (Intel Xeon).", "Together these used 3.7 vCPU-hours."]}}